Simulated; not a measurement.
{"formula": "Nd2Ti2O7", "space_group": "P2_1", "property": "relaxed structure and ground state", "method": {"name": "r²SCANh", "program": "our DFT code", "in_general": "The crystal is relaxed with density functional theory in our DFT code, a plane-wave PAW code, using r²SCANh, a hybrid of r²SCAN with a tenth of exact exchange, with spin. DFT starts from a learned potential's guess (PET-MAD or PET-OMat) where that lies near the starting structure, and from the starting structure too where the guess goes far. A few collinear magnetic orders are tried wherever a moment survives, and the relaxation keeps the starting symmetry unless such an order lowers it. All this is at 0 K, for perfectly ordered crystals, without zero-point energy, spin–orbit coupling, a Hubbard U or long-range dispersion forces. Here r²SCAN relaxes each crystal first and searches its magnetic orders. r²SCANh then relaxes it again on a coarser k-mesh, and its energy is corrected to the usual mesh by the change that r²SCAN shows between the two. That leaves an error of about 2 meV per atom in an insulator, and up to 20 in a metal. Where both functionals give a crystal no moments and a gap of over 0.15 eV, and r²SCAN shows that the coarser mesh displaces its structure, that is corrected in the same way.", "caveats": ["Holding 4f in the core can leave false steps in formation energy against La and Lu, which keep it in the valence. We haven't measured them in r²SCANh. A frozen 4f shell overstates the lanthanides' contraction. In our r²SCAN tests against measured cells, insulators' volumes were typically 2% too large with Pr or Nd and 1 to 2% too small with Dy to Tm, against 0.5% too large with Y, La or Lu.", "Our PAW files hold the 4f electrons of Nd in the core, as those of a trivalent ion, so its 4f moments and levels are left out unless a method treats that shell by name."]}, "notes": ["Nd is calculated as trivalent, with its 4f electrons held in the core, so their moment and levels are left out. Its PAW file is pslibrary's, regenerated by Quantum ESPRESSO 7.5's atomic code with an added f projector that was set by agreement with VASP.", "Holding 4f in the core can leave false steps in formation energy against La and Lu, which keep it in the valence. We haven't measured them in r²SCANh. A frozen 4f shell overstates the lanthanides' contraction. In our r²SCAN tests against measured cells, insulators' volumes were typically 2% too large with Pr or Nd and 1 to 2% too small with Dy to Tm, against 0.5% too large with Y, La or Lu."], "values": {"volume_Å3_per_atom": 12.32, "density_g_per_cm3": 6.08, "band_gap_eV": 4.29, "least_direct_gap_eV": 4.29, "magnetic_order_without_4f_moments": "none"}, "structure": {"cell": {"a": 7.655, "b": 5.477, "c": 13.075, "beta": 98.49}, "sites": [["Nd", "2a", 0.1453, 0, 0.0721], ["Nd", "2a", 0.2292, 0.5968, 0.4102], ["Nd", "2a", 0.2813, 0.1079, 0.6207], ["Nd", "2a", 0.3509, 0.568, 0.8828], ["Ti", "2a", 0.0315, 0.5928, 0.6196], ["Ti", "2a", 0.073, 0.0672, 0.8204], ["Ti", "2a", 0.4144, 0.5594, 0.1744], ["Ti", "2a", 0.4719, 0.0945, 0.3779], ["O", "2a", 0.0227, 0.9093, 0.6832], ["O", "2a", 0.0424, 0.3347, 0.5194], ["O", "2a", 0.0783, 0.8006, 0.9057], ["O", "2a", 0.1155, 0.397, 0.7272], ["O", "2a", 0.1298, 0.2839, 0.9283], ["O", "2a", 0.1739, 0.6592, 0.1952], ["O", "2a", 0.2229, 0.0422, 0.3911], ["O", "2a", 0.2729, 0.6823, 0.5921], ["O", "2a", 0.3272, 0.0035, 0.8061], ["O", "2a", 0.3737, 0.2777, 0.1117], ["O", "2a", 0.4092, 0.7676, 0.059], ["O", "2a", 0.4329, 0.4132, 0.3185], ["O", "2a", 0.468, 0.3356, 0.5212], ["O", "2a", 0.4979, 0.4013, 0.7301]], "relaxed_in": "r²SCANh", "starting_structure": "a measured one from the Crystallography Open Database", "before_relaxation": {"space_group": "P2_1", "cell": {"a": 7.675, "b": 5.464, "c": 13.002, "beta": 98.52}, "sites": [["Nd", "2a", 0.1452, 0, 0.075], ["Nd", "2a", 0.2282, 0.5898, 0.4069], ["Nd", "2a", 0.2805, 0.0981, 0.6186], ["Nd", "2a", 0.3513, 0.5608, 0.887], ["Ti", "2a", 0.0334, 0.5855, 0.6184], ["Ti", "2a", 0.0757, 0.0625, 0.8209], ["Ti", "2a", 0.4148, 0.5558, 0.1749], ["Ti", "2a", 0.4702, 0.0869, 0.3793], ["O", "2a", 0.0253, 0.9017, 0.6845], ["O", "2a", 0.0409, 0.3184, 0.5204], ["O", "2a", 0.0774, 0.7931, 0.906], ["O", "2a", 0.1133, 0.3896, 0.7285], ["O", "2a", 0.1269, 0.2816, 0.9298], ["O", "2a", 0.1746, 0.6526, 0.1954], ["O", "2a", 0.2248, 0.0368, 0.3923], ["O", "2a", 0.2725, 0.6719, 0.5911], ["O", "2a", 0.326, 0.0028, 0.8067], ["O", "2a", 0.3756, 0.2769, 0.1078], ["O", "2a", 0.4073, 0.7676, 0.0586], ["O", "2a", 0.4338, 0.4062, 0.3188], ["O", "2a", 0.4694, 0.3203, 0.519], ["O", "2a", 0.4999, 0.3955, 0.7305]]}}, "measured": ["Measured at 293 K: a = 7.675 Å, b = 5.464 Å, c = 13.002 Å and β = 98.52° (Ishizawa et al., Acta Crystallographica E, 2013; COD 2237725). The relaxed volume is 0.6% larger. In the measured cell, the relaxed fractional coordinates put every atom within 0.07 Å of its measured place."], "notes_on_the_results": {"notes": ["Relaxed Nd₂Ti₂O₇: space group P2_1, 44 atoms in the primitive cell, 12.32 Å³ per atom, 6.08 g/cm³", "Neighbours: Nd1 has 7 O at 2.32 to 2.45 Å. Nd2 has 9 O at 2.33 to 2.80 Å [1 more O at 3.05 Å]. Nd3 has 9 O (8 at 2.36 to 2.58 and 1 at 2.99 Å) [3 more O at 3.17 to 3.22 Å]. Nd4 has 8 O at 2.39 to 2.68 Å [1 more O at 3.25 Å]. Ti1, Ti3 and Ti4 have 6 O (5 at 1.75 to 2.03 and 1 at 2.25 to 2.30 Å) [TiO₆ octahedron, uneven bonds, angles 78 to 104°]. Ti2 has 6 O at 1.83 to 2.23 Å [TiO₆ octahedron, uneven bonds, angles 82 to 102°]. O1, O8, O9 and O12 have 2 Ti at 1.92 to 2.03 Å (136 to 157° apart) and 2 Nd at 2.33 to 2.58 Å. O2 and O13 have 2 Ti (1 at 1.94 to 1.95 and 1 at 2.25 to 2.30 Å) and 3 Nd at 2.42 to 2.73 Å. O3, O5 and O11 have 1 Ti at 1.83 to 1.89 Å and 3 Nd at 2.42 to 2.53 Å. O4 and O14 have 2 Ti (1 at 1.81 and 1 at 2.23 to 2.30 Å) (147° apart) and 2 Nd at 2.57 to 2.68 Å. O6 has 2 Ti at 1.94 and 1.98 Å (146° apart) and 2 Nd at 2.45 and 2.80 Å. O7 has 2 Ti at 1.95 and 1.96 Å (161° apart) and 3 Nd (1 at 2.45, 1 at 2.99 and 1 at 3.05 Å). O10 has 1 Ti at 1.75 Å and 2 Nd at 2.32 and 2.39 Å. The shortest Nd–Ti distance is 3.26 Å, Ti–Ti 3.66 Å and Nd–Nd 3.82 Å.", "Formation energy: −3.637 eV per atom, from double hcp Nd (space group P6_3/mmc), hcp Ti (space group P6_3/mmc) and O₂ molecules.", "Magnetism: no moments. Nd's 4f moment is left out, since its 4f electrons are held in the core.", "r²SCAN had relaxed the crystal to 12.40 Å³ per atom.", "Band gap (r²SCANh): 4.29 eV, direct, at Γ. On this structure r²SCAN's gap is 3.41 eV, and direct."]}, "run_times": {"this_calculation": ["The learned potential PET-OMat, first guess at the structure, which DFT may not use (44 atoms): 14 s on 4 vCPUs (AMD EPYC).", "Our DFT code, r²SCAN single point, 3 runs (44 atoms): from 29 s (18 k-points, spin-polarised) to 97 s (80 k-points) on 16 vCPUs, summing to 2.6 min.", "Our DFT code, r²SCAN single point (44 atoms, 9 k-points): 26 s on 4 vCPUs (AMD EPYC).", "Our DFT code, r²SCAN relaxation (44 atoms, 18 k-points, 8 steps): 20 s on 16 vCPUs (AMD EPYC).", "Our DFT code, r²SCANh relaxation (44 atoms, 9 k-points, 6 steps): 17 min on 16 vCPUs (AMD EPYC).", "Our DFT code, r²SCAN single point with band energies, 2 runs (44 atoms, 18 k-points): 20 s (bands at 6 k-points) and 33 s (bands at 71 k-points) on 16 vCPUs (AMD EPYC).", "Our DFT code, r²SCANh single point (44 atoms, 12 k-points): 3.1 min on 16 vCPUs (AMD EPYC).", "Together these used 6.5 vCPU-hours."]}}